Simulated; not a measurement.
{"property": "hyperfine couplings of a paramagnetic defect, as ESR and ENDOR would see them", "host": "wurtzite GaN", "formula": "GaN", "defect": "Fe on a site of Ga next to an interstitial H", "symbol": "Fe_Ga–H_i", "charge": 1, "spin_S": "5/2", "method": "Every coupling is calculated by DFT, and not measured, in the plane-wave PAW program VASP 6.6.1 (a patched build), with the tensors as in Szász, Hornos, Marsman and Gali (Phys. Rev. B 88, 075202). Each is under its method's name: the screened hybrid HSE06; DD-PBE0, an unscreened hybrid with a share of 1/ε∞ = 0.184 of exact exchange (with ε∞ from r²SCAN in our DFT code); the meta-GGA r²SCAN; or the GGA PBEsol. With less exact exchange a trapped carrier tends to spread further. The cell has 156 sites, on r²SCAN's lattice from our DFT code, with the Γ point alone, a cutoff of 405 eV and the PAW files Fe_pv, Ga_d_GW, H and N. The starting structure and the spin came from an earlier search over sites, shapes and spins, in r²SCAN and HSE06 in our DFT code. HSE06 relaxed it at that spin, aiming at forces under 0.05 eV/Å. Each method was then made self-consistent at that one structure and spin, from HSE06's orbitals. To show the one k-point's error, which is probably smaller in the hybrids, PBEsol was also run on a 2×2×2 Monkhorst–Pack mesh. The contact term includes VASP's perturbative term for the core's polarisation at Fe and N, which VASP finds with a GGA's potential in every method. It leaves out the frozen core's polarisation at Ga. No zero-field splitting is given, since this method can't give one for spins on heavier atoms or on separate anions. The calculation is scalar-relativistic, with no spin–orbit coupling, and so has no g shift and no orbital term. It has no vibrations either. Nuclear spins, moments and abundances are from EasySpin's table, after Stone (IAEA INDC(NDS)-0658 and 0650).", "lab_check": "For transition-metal guests' own nuclei, the method missed its check against 28 measured couplings: HSE06's median error in a coupling's size was 39%, with 8 within 30%. DD-PBE0's was 39%, r²SCAN's 51% and PBEsol's 48%. Even the 16 d³ and d⁵ ions of V to Fe, which have little orbital moment, were all too small in size in HSE06, by 30 to 57%. The 5 d⁷ and d⁸ ions of Co, Ni and Cu, whose orbital term is left out, were all too large, by 15 to 216%. For nuclei other than transition-metal guests' own, the method passed its check against 73 measured couplings of 45 centres: HSE06's median error in a coupling's size was 7%, with 65 within 30%. DD-PBE0's was 7%, r²SCAN's 10% and PBEsol's 19%. HSE06's median error in 16 measured quadrupole couplings' sizes was 8%, and 58 of 71 centres had the point group of their source's model. Signs weren't checked, and many of the measured values were read from abstracts or from others' tables. Another 8 measured centres have no finished calculation.", "known_error": "In tests in HSE06 on a few centres, the largest coupling of the atom with the most spin changed by up to 7% in a cell twice as large (5 centres, in SiC, AlN, Si₃N₄ and HfO₂), by up to 3% with a higher cutoff and finer grids (9 centres), and by under 1% when relaxed further (10). In the first two of those tests, weaker couplings changed by up to 11% and 6%. All of those were at the Γ point. For five more centres in smaller cells of InGaZnO₄, In₂O₃ and ZnO, three of them at a mean-value point, the higher cutoff and finer grids changed none by over 4%. In narrower gaps the spin reaches further, and the errors are larger: for Se⁺ in Si, in PBEsol, 512 sites on a mesh changed the nearest Si's coupling by about 20%, and a weaker one by over a factor of two. Each PAW file was tested on a few small radicals or free ions, against all-electron X2C in PySCF in the same functional, with the coupling's operator by our own code. Each isotope below has VASP's error in a for the worst test with s-like spin, and for the worst with pure p or d spin, whose a comes from polarisation alone, where there was such a test. Those errors are percentages of the all-electron HSE06 value, and a positive one lies on the side away from zero. With p or d spin, much of r²SCAN's and PBEsol's difference from HSE06 in a is this error in the core's treatment, so b and the atoms' spins compare the functionals more fairly. The field gradients weren't tested in that way. Quadrupole couplings of B, Zn, Ga, Ge and In may be somewhat off. Searching 61 defects again, with three times the random moves, found a lower state at 7 of their 183 stable charges (4%).", "definitions": "Couplings are for H = S·A·I, with the state's whole spin S, and include the sign of the isotope's magnetic moment. The isotropic part a is the contact term. The axial part b is half of the dipolar principal value of largest size, so an axial tensor has a + 2b along its axis and a − b across it. At g = 2, 28.0 MHz splits a line by 1 mT. Vzz is the electric field gradient's principal value of largest size, and η is |Vxx − Vyy|/|Vzz|. In the methods other than HSE06, b and Vzz are from the principal values whose axes lie nearest to HSE06's. An atom's spin is the net spin, in electrons, of all the space that is nearer to it than to any other atom, so a vacancy's is shared among its neighbours. The parts by angular momentum are those within its PAW sphere, which misses much of a diffuse orbital and can take in some of a neighbour's. Places are in Å from the defect's middle. They and the axes are in the Cartesian frame of the primitive cell below. A small v is a vacancy.", "notes": ["Spin lies in the d shell of Fe. Except in high-spin d⁵ and octahedral d³, the missing orbital term can change its couplings by up to a factor of three, or even their sign."], "structure_in_HSE06": {"in_words": "One H lies between the sites, with 1 N at 1.01 Å. One Fe lies 0.89 Å from a 4-fold site of Ga, with 4 N at 1.91 to 2.21 Å, 1 H at 2.04 Å and 3 Ga at 2.65 Å. Those two atoms are 2.04 Å apart.", "atoms_as_element_x_y_z_spin": ["H 0.00 0.00 1.02 0.03", "Fe 0.00 0.00 -1.02 3.99", "N 0.00 0.00 2.03 0.02", "N -1.65 -0.95 -0.82 0.20", "N 1.64 -0.95 -0.82 0.20", "N 0.00 1.90 -0.82 0.20", "N 0.00 0.00 -3.23 0.13", "Ga 0.00 1.89 2.51 0.00", "Ga 1.64 -0.95 2.51 0.00", "Ga -1.64 -0.95 2.51 0.00", "Ga 0.00 1.96 -2.80 0.00", "Ga 1.70 -0.98 -2.81 0.00", "Ga -1.70 -0.98 -2.81 0.00"]}, "spin_on_all_atoms_by_element": {"HSE06": {"Fe": 3.99, "Ga": 0.09, "H": 0.03, "N": 0.88}, "DD-PBE0": {"Fe": 3.92, "Ga": 0.11, "H": 0.04, "N": 0.94}, "r²SCAN": {"Fe": 3.83, "Ga": 0.11, "H": 0.04, "N": 1.01}, "PBEsol": {"Fe": 3.64, "Ga": 0.17, "H": 0.05, "N": 1.14}, "PBEsol on the mesh": {"Fe": 3.64, "Ga": 0.17, "H": 0.05, "N": 1.13}}, "isotopes": {"¹H": {"I": "1/2", "γ/2π_MHz/T": 42.577, "natural_abundance_percent": 99.9885, "tests_on_radicals": {"with s-like spin": {"all_electron_a_in_HSE06_MHz": 1440, "VASP's_error_percent": {"HSE06": 0, "r²SCAN": 1, "PBEsol": 0}}}}, "⁵⁷Fe": {"I": "1/2", "γ/2π_MHz/T": 1.379, "natural_abundance_percent": 2.119, "tests_on_radicals": {"with pure d spin": {"all_electron_a_in_HSE06_MHz": -40.0, "VASP's_error_percent": {"HSE06": -3, "r²SCAN": 23, "PBEsol": 2}}}}, "⁶⁹Ga": {"I": "3/2", "γ/2π_MHz/T": 10.248, "Q_barn": 0.171, "natural_abundance_percent": 60.108, "tests_on_radicals": {"with s-like spin": {"all_electron_a_in_HSE06_MHz": 1783, "VASP's_error_percent": {"HSE06": -1, "r²SCAN": -3, "PBEsol": 0}}, "with pure p spin": {"all_electron_a_in_HSE06_MHz": -310, "VASP's_error_percent": {"HSE06": 22, "r²SCAN": 31, "PBEsol": 5}}, "VASP's_error_in_b_in_HSE06_percent": -2}}, "¹⁴N": {"I": "1", "γ/2π_MHz/T": 3.078, "Q_barn": 0.02044, "natural_abundance_percent": 99.632, "tests_on_radicals": {"with s-like spin": {"all_electron_a_in_HSE06_MHz": 127, "VASP's_error_percent": {"HSE06": 2, "r²SCAN": 13, "PBEsol": 5}}, "with pure p spin": {"all_electron_a_in_HSE06_MHz": 26.2, "VASP's_error_percent": {"HSE06": 6, "r²SCAN": 67, "PBEsol": 22}}, "VASP's_error_in_b_in_HSE06_percent": 3}}}, "about_the_shells": "No symmetry was imposed on the runs. The approximate point group has those of the crystal's operations that keep the nearby atoms within 0.07 Å (0.2 Å in a flexible network, if its bonds match), and the main spins and their couplings within 15%, in HSE06 or on a mesh if one was run. Spins and tensors are averaged over it, since the supercell and its k-point often have less symmetry than the defect. Where they split like nuclei by more than that, the group found is too low. A shell is the nuclei of one element that lie about as far from the defect's middle and whose principal values match within about 5% of the largest, by symmetry or by chance. Its values are their mean, and its place, neighbours and axis are those of one of them. Only the defect's own atoms, those with the most spin and the most strongly coupled are given, and none that lies nearly as close to the defect's image in the next cell. The values are for one frozen structure, whose spin can be gathered on fewer atoms than ESR finds. A real centre that hops or tunnels between like distortions shows their average, and one on another of the host's sites may differ.", "approximate_point_group": "C3v", "shells": [{"nucleus": "¹H", "count": 1, "role": "the defect's own", "place_Å": "0.00 0.00 1.02", "from_the_nearest_atom_with_the_most_spin_Å": 2.04, "neighbours": "1 N at 1.01 Å and 1 Fe at 2.04 Å", "spin_on_each_atom": {"HSE06": 0.032, "DD-PBE0": 0.036, "r²SCAN": 0.04, "PBEsol": 0.051, "PBEsol on the mesh": 0.051}, "spin_in_its_sphere_in_HSE06": {"s": -0.003, "p": 0.004}, "isotropic_a_MHz": {"HSE06": -2.18, "DD-PBE0": -2.09, "r²SCAN": -2.22, "PBEsol": -1.35, "PBEsol on the mesh": -1.35}, "axial_b_MHz": {"HSE06": 8.77, "DD-PBE0": 8.7, "r²SCAN": 8.69, "PBEsol": 8.42, "PBEsol on the mesh": 8.43}, "principal_values_in_HSE06_MHz": [15.4, -11.0, -11.0], "axis_of_b_in_HSE06": "0.00 0.00 1.00"}, {"nucleus": "⁵⁷Fe", "count": 1, "role": "the defect's own and the one with the most spin in HSE06", "place_Å": "0.00 0.00 -1.02", "neighbours": "4 N at 1.91 to 2.21 Å, 1 H at 2.04 Å and 3 Ga at 2.65 Å", "spin_on_each_atom": {"HSE06": 3.993, "DD-PBE0": 3.916, "r²SCAN": 3.835, "PBEsol": 3.642, "PBEsol on the mesh": 3.643}, "spin_in_its_sphere_in_HSE06": {"s": 0.031, "p": 0.081, "d": 3.826}, "isotropic_a_MHz": {"HSE06": -7.29, "DD-PBE0": -6.25, "r²SCAN": -2.14, "PBEsol": -2.5, "PBEsol on the mesh": -2.63}, "core's_part_of_a_in_HSE06_MHz": -26.3, "axial_b_MHz": {"HSE06": -0.32, "DD-PBE0": -0.32, "r²SCAN": -0.39, "PBEsol": -0.32, "PBEsol on the mesh": -0.33}, "principal_values_in_HSE06_MHz": [-7.93, -6.97, -6.97], "axis_of_b_in_HSE06": "0.00 0.00 1.00"}, {"nucleus": "⁶⁹Ga", "count": 1, "place_Å": "0.00 0.00 -5.31", "from_the_nearest_atom_with_the_most_spin_Å": 4.29, "neighbours": "4 N at 1.93 to 2.08 Å", "spin_on_each_atom": {"HSE06": 0.019, "DD-PBE0": 0.02, "r²SCAN": 0.022, "PBEsol": 0.025, "PBEsol on the mesh": 0.025}, "spin_in_its_sphere_in_HSE06": {"s": 0.004, "p": 0.014, "d": 0.003}, "isotropic_a_MHz": {"HSE06": 11.8, "DD-PBE0": 12.7, "r²SCAN": 15.3, "PBEsol": 17.4, "PBEsol on the mesh": 18.0}, "axial_b_MHz": {"HSE06": 2.1, "DD-PBE0": 2.24, "r²SCAN": 2.41, "PBEsol": 2.56, "PBEsol on the mesh": 2.55}, "principal_values_in_HSE06_MHz": [16.1, 9.74, 9.74], "axis_of_b_in_HSE06": "0.00 0.00 1.00", "quadrupole_coupling_eQVzz/h_MHz": {"HSE06": 31.1, "DD-PBE0": 30.9, "r²SCAN": 30.2, "PBEsol": 29.7, "PBEsol on the mesh": 29.8}, "η_in_HSE06": 0.0}, {"nucleus": "⁶⁹Ga", "count": 6, "place_Å": "3.19 0.00 -0.13", "from_the_nearest_atom_with_the_most_spin_Å": 3.32, "neighbours": "4 N at 1.94 to 1.95 Å", "spin_on_each_atom": {"HSE06": 0.011, "DD-PBE0": 0.012, "r²SCAN": 0.012, "PBEsol": 0.016, "PBEsol on the mesh": 0.016}, "spin_in_its_sphere_in_HSE06": {"s": 0.002, "p": 0.006, "d": 0.004}, "isotropic_a_MHz": {"HSE06": 8.3, "DD-PBE0": 9.15, "r²SCAN": 10.1, "PBEsol": 13.2, "PBEsol on the mesh": 14.3}, "axial_b_MHz": {"HSE06": 1.31, "DD-PBE0": 1.37, "r²SCAN": 1.38, "PBEsol": 1.57, "PBEsol on the mesh": 1.55}, "principal_values_in_HSE06_MHz": [10.9, 7.25, 6.73], "axis_of_b_in_HSE06": "0.83 0.42 0.35", "quadrupole_coupling_eQVzz/h_MHz": {"HSE06": 4.39, "DD-PBE0": 4.4, "r²SCAN": 4.23, "PBEsol": 4.41, "PBEsol on the mesh": 4.33}, "η_in_HSE06": 0.78}, {"nucleus": "¹⁴N", "count": 1, "place_Å": "0.00 0.00 -3.23", "from_the_nearest_atom_with_the_most_spin_Å": 2.21, "neighbours": "4 Ga at 2.01 to 2.08 Å and 1 Fe at 2.21 Å", "spin_on_each_atom": {"HSE06": 0.135, "DD-PBE0": 0.141, "r²SCAN": 0.149, "PBEsol": 0.16, "PBEsol on the mesh": 0.159}, "spin_in_its_sphere_in_HSE06": {"s": 0.011, "p": 0.093}, "isotropic_a_MHz": {"HSE06": 5.99, "DD-PBE0": 6.05, "r²SCAN": 7.43, "PBEsol": 6.35, "PBEsol on the mesh": 6.18}, "core's_part_of_a_in_HSE06_MHz": -1.36, "axial_b_MHz": {"HSE06": 0.95, "DD-PBE0": 0.97, "r²SCAN": 1.01, "PBEsol": 0.96, "PBEsol on the mesh": 0.97}, "principal_values_in_HSE06_MHz": [7.88, 5.04, 5.04], "axis_of_b_in_HSE06": "0.00 0.00 1.00", "quadrupole_coupling_eQVzz/h_MHz": {"HSE06": 0.71, "DD-PBE0": 0.74, "r²SCAN": 0.77, "PBEsol": 0.81, "PBEsol on the mesh": 0.8}, "η_in_HSE06": 0.0}, {"nucleus": "¹⁴N", "count": 3, "place_Å": "1.64 -0.95 -0.82", "from_the_nearest_atom_with_the_most_spin_Å": 1.91, "neighbours": "1 Fe at 1.91 Å and 3 Ga at 1.95 to 1.99 Å", "spin_on_each_atom": {"HSE06": 0.199, "DD-PBE0": 0.209, "r²SCAN": 0.221, "PBEsol": 0.238, "PBEsol on the mesh": 0.237}, "spin_in_its_sphere_in_HSE06": {"s": 0.008, "p": 0.125}, "isotropic_a_MHz": {"HSE06": 4.04, "DD-PBE0": 3.83, "r²SCAN": 5.37, "PBEsol": 3.11, "PBEsol on the mesh": 3.23}, "core's_part_of_a_in_HSE06_MHz": -1.94, "axial_b_MHz": {"HSE06": 0.8, "DD-PBE0": 0.81, "r²SCAN": 0.82, "PBEsol": 0.76, "PBEsol on the mesh": 0.76}, "principal_values_in_HSE06_MHz": [5.63, 3.58, 2.9], "axis_of_b_in_HSE06": "0.84 -0.49 -0.23", "quadrupole_coupling_eQVzz/h_MHz": {"HSE06": -0.87, "DD-PBE0": -0.86, "r²SCAN": -0.87, "PBEsol": -0.87, "PBEsol on the mesh": -0.87}, "η_in_HSE06": 0.75}, {"nucleus": "⁶⁹Ga", "count": 3, "place_Å": "1.70 -0.98 -2.80", "from_the_nearest_atom_with_the_most_spin_Å": 2.65, "neighbours": "4 N at 1.90 to 2.01 Å and 1 Fe at 2.65 Å", "spin_on_each_atom": {"HSE06": 0.001, "DD-PBE0": 0.003, "r²SCAN": 0.003, "PBEsol": 0.01, "PBEsol on the mesh": 0.01}, "spin_in_its_sphere_in_HSE06": {"p": -0.004, "d": 0.007}, "isotropic_a_MHz": {"HSE06": 1.17, "DD-PBE0": 2.01, "r²SCAN": 1.43, "PBEsol": 5.75, "PBEsol on the mesh": 5.75}, "axial_b_MHz": {"HSE06": 0.78, "DD-PBE0": 0.84, "r²SCAN": 0.86, "PBEsol": 1.11, "PBEsol on the mesh": 1.12}, "principal_values_in_HSE06_MHz": [2.72, 0.9, -0.11], "axis_of_b_in_HSE06": "-0.25 0.14 0.96", "quadrupole_coupling_eQVzz/h_MHz": {"HSE06": -24.8, "DD-PBE0": -24.6, "r²SCAN": -24.1, "PBEsol": -23.9, "PBEsol on the mesh": -23.9}, "η_in_HSE06": 0.99}, {"nucleus": "¹⁴N", "count": 1, "place_Å": "0.00 0.00 2.03", "from_the_nearest_atom_with_the_most_spin_Å": 3.06, "neighbours": "1 H at 1.01 Å and 3 Ga at 1.95 Å", "spin_on_each_atom": {"HSE06": 0.022, "DD-PBE0": 0.023, "r²SCAN": 0.025, "PBEsol": 0.027, "PBEsol on the mesh": 0.027}, "spin_in_its_sphere_in_HSE06": {"s": 0.001, "p": 0.02}, "isotropic_a_MHz": {"HSE06": 0.24, "DD-PBE0": 0.3, "r²SCAN": 0.62, "PBEsol": 0.68, "PBEsol on the mesh": 0.59}, "core's_part_of_a_in_HSE06_MHz": -0.31, "axial_b_MHz": {"HSE06": 0.45, "DD-PBE0": 0.46, "r²SCAN": 0.48, "PBEsol": 0.48, "PBEsol on the mesh": 0.49}, "principal_values_in_HSE06_MHz": [1.15, -0.21, -0.21], "axis_of_b_in_HSE06": "0.00 0.00 1.00", "quadrupole_coupling_eQVzz/h_MHz": {"HSE06": 1.77, "DD-PBE0": 1.7, "r²SCAN": 1.74, "PBEsol": 1.31, "PBEsol on the mesh": 1.31}, "η_in_HSE06": 0.0}], "agreement_between_methods": {"about": "Each is against HSE06. The overlap is 1 − Σ|s − s′|/Σ(|s| + |s′|) over all atoms, and is 1 where their spins are the same. The counts and the mean are over the shells above that have a principal value of 5 MHz or more in HSE06, and the mean is of the changes' sizes, in the principal value whose axis lies nearest to that of HSE06's largest.", "DD-PBE0": {"overlap_of_the_atoms'_spins": 0.98, "shells_with_the_same_sign_of_a": "6 of 6", "same_strongest_shell": true, "mean_change_in_the_largest_principal_value_percent": 6}, "r²SCAN": {"overlap_of_the_atoms'_spins": 0.97, "shells_with_the_same_sign_of_a": "6 of 6", "same_strongest_shell": true, "mean_change_in_the_largest_principal_value_percent": 25}, "PBEsol": {"overlap_of_the_atoms'_spins": 0.93, "shells_with_the_same_sign_of_a": "6 of 6", "same_strongest_shell": true, "mean_change_in_the_largest_principal_value_percent": 29}}, "host_crystal": {"space_group": "P6_3mc", "primitive_cell_Å": ["3.1839 0.0000 0.0000", "-1.5920 2.7574 0.0000", "0.0000 0.0000 5.1846"], "supercell_matrix": [[3, -1, 1], [-2, -3, 2], [1, -2, -2]], "nearest_image_Å": 12.6}, "run_times": ["a rough start in PBEsol or PBEsol+U, an HSE06 relaxation, and the couplings in HSE06 and then in the three other methods, and in PBEsol on a mesh, in VASP (157 atoms): 9,563 s on 32 vCPUs (Intel Xeon)."]}